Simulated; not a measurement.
{"formula": "Mg(IO3)2", "space_group": "P2_1", "property": "piezoelectric response", "method": {"name": "r²SCAN, from the Berry phases and stresses of strained cells, the Born charges and the vibrations at Γ, at 0 K", "program": "dft", "known_error": "In our tests of r²SCAN on three crystals like wurtzite, d₃₃ was 2 to 20% from the measured one, and a soft crystal's coefficients, or those whose electrons' and atoms' parts largely cancel, can be much further off."}, "notes": ["The coefficients are the independent ones of one domain, in Voigt's notation, with x along a and y in the plane of a and b. e is for a held strain, and d for a free crystal. Both change sign in the inverted crystal.", "The values leave out spin–orbit coupling.", "The remaining notes are on the crystal's structure and ground state.", "The gap in r²SCAN is typically 20 to 30% too narrow, by our tests."], "caution": "The crystal's structure or ground state is in some doubt; see the notes after the results.", "structure": {"cell": {"a": 5.506, "b": 5.161, "c": 9.457, "beta": 90.33}, "sites": [["Mg", "2a", 0.2325, 0, 0.2455], ["I", "2a", 0.2622, 0.5734, 0.5669], ["I", "2a", 0.2697, 0.0924, 0.8994], ["O", "2a", 0.0127, 0.2331, 0.3731], ["O", "2a", 0.089, 0.2875, 0.7786], ["O", "2a", 0.1567, 0.2143, 0.0662], ["O", "2a", 0.3322, 0.7843, 0.4195], ["O", "2a", 0.4494, 0.7764, 0.1073], ["O", "2a", 0.4712, 0.7216, 0.6925]], "relaxed_in": "r²SCAN", "starting_structure": "a calculated one from the Materials Project"}, "values": {"largest_longitudinal_e_C_per_m2": 1.24, "largest_longitudinal_d_pC_per_N": 41.2, "largest_shear_d_pC_per_N": 38.7, "size_of_hydrostatic_d_pC_per_N": 37.4, "largest_longitudinal_g_mV_m_per_N": 464, "largest_thickness_coupling_k2_percent": 42.4, "largest_shear_thickness_coupling_k2_percent": 29.3, "largest_clamped_film_e31f_C_per_m2": 0.28, "largest_harvesting_figure_GPa": 0.9, "e_C_per_m2": {"e14": 0.09, "e16": 0.69, "e21": 0.7, "e22": 1.0, "e23": 0.82, "e25": 0.07, "e34": 0.82, "e36": -0.07}, "d_pC_per_N": {"d14": 2.8, "d16": 38.6, "d21": -0.2, "d22": 41.2, "d23": -3.6, "d25": 2.0, "d34": 27.4, "d36": -4.3}, "elastic_constants_GPa": {"C11": 101, "C12": 19.5, "C13": 23.0, "C22": 26.9, "C23": 29.0, "C33": 102, "C44": 30.1, "C55": 36.9, "C66": 17.7, "C15": 0.2, "C25": -0.3, "C35": -1.4, "C46": 0.2}}, "ground_state": {"method": "r²SCAN", "program": "dft", "energy_above_hull_meV_per_atom": 0, "magnetic_order": "none"}, "notes_on_the_results": {"notes": ["The longitudinal e is largest in size along (x, y, z) = (0.14, 0.75, 0.65), at +1.24 C/m². Of that, +0.02 comes from the electrons with the atoms held, and +1.22 from the atoms' shifts.", "A plate's most nearly longitudinal thickness vibration has a coupling k² of up to 42.4%, with the plate's normal along b. Along it, the static permittivity with the cell held is 5.7, and the stiffness against stretching is 27 GPa. A shear thickness vibration's k² is up to 29.3%, with the normal along (x, y, z) = (0.99, 0.00, 0.10). Its motion is along (x, y, z) = (0.00, 1.00, 0.00), with an e of 0.69 C/m² in size and a stiffness at zero field of 17.9 GPa. The static permittivity along that normal is 7.2.", "In a film that its substrate holds in the plane, the transverse coefficient e₃₁,f, which is the charge on its faces for a stretch in the plane, is up to 0.28 C/m² in size, with the film's normal along b. With that normal, e₃₁,f is −0.28 C/m² for a stretch along (x, y, z) = (−0.29, 0.00, 0.96), against 0.00 for one across that. Of the −0.28, +0.17 comes from the electrons with the atoms held, and −0.45 from the atoms' shifts, to which the vibration at 430 cm⁻¹ (81% O and 12% Mg, by kinetic energy) gives −0.24. The harvesting figure e₃₁,f²/ε is up to 0.90 GPa, with the normal along b, where the film's relative permittivity is 9.9.", "In size, the largest longitudinal d is 41.2 pC/N, along b. The largest voltage coefficient g of a plate with electrodes on its faces, which is d over the free crystal's permittivity, both along its normal, is 464 mV m/N, along b. The largest shear coefficient of any cut is 38.7 pC/N in size, with the field along a, and the shear in a plane that contains the field. The hydrostatic coefficient, which is the polarisation that an equal pressure on all sides gives, is 37.4 pC/N in size. The least principal strain coefficient for a field along the polar axis is too unsure to count as a result, since a small error in the forces would change it by more than a quarter. The smaller entries of d are as uncertain, though the largest is firm.", "Those oversensitive figures came out as follows: the least principal strain coefficient −3.9 pC/N.", "The remaining notes are on the crystal's structure and ground state.", "Only estimates put some other structures of this formula higher, so one may still be lower. They rest on stored DFT results in the DFT code's r²SCAN+rVV10, shifted by a fit to the scale of the DFT code's r²SCAN. Only the shift depends on structures that a learned potential relaxed."]}, "run_times": {"this_property": ["r²SCAN DFPT Γ-point phonons, permittivity and Born charges with their ground state (18 atoms, 36 k-points, further k-points of its own for the field's response): 46 s on 16 vCPUs (AMD EPYC).", "r²SCAN single point with Berry-phase polarisation, 5 runs (18 atoms, 75 k-points): 22 to 26 s each on 4 vCPUs (AMD EPYC), summing to 2.0 min.", "r²SCAN single point with Berry-phase polarisation, 4 runs (18 atoms, 75 k-points): 11 to 14 s each on 16 vCPUs (AMD EPYC), summing to 51 s.", "Together these used 34 vCPU-minutes."]}}